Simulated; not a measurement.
{"formula": "Na2MnPuS4", "space_group": "P2/m", "property": "band gap", "method": {"name": "HSE06, without phonons or spin–orbit coupling", "program": "dft", "known_error": "We have no test on such magnets, and in our tests on four magnetic dioxides of actinides HSE06 missed the measured gap by 0.3 eV on average."}, "notes": ["Whether the gap is direct is judged in the zone of the magnetic cell, which is twice as large as the crystal's primitive cell and folds its bands.", "HSE06 can hold up moments and open a false gap in a compound that is really a metal, as many with one d electron or a mixed valence are.", "Spin–orbit coupling, which is left out, splits a partly filled f shell, and may change this gap markedly.", "The remaining notes are on the crystal's structure and ground state.", "A partly filled 5f shell has several states in r²SCAN, and a calculation can end in one that is up to 0.1 eV per atom above the lowest, with another gap and another ranking of the magnetic orders.", "r²SCAN puts the filled 5f levels of plutonium too high and the empty ones too low, so the real gap may be much wider than r²SCAN's.", "r²SCAN can choose the wrong magnetic order, or give one to a crystal that really has none."], "caution": "The crystal's structure or ground state is in some doubt; see the notes after the results.", "structure": {"cell": {"a": 6.56, "b": 3.933, "c": 6.963, "beta": 108.51}, "sites": [["Na", "1a", 0, 0, 0], ["Na", "1e", 0.5, 0.5, 0], ["Mn", "1f", 0, 0.5, 0.5], ["Pu", "1g", 0.5, 0, 0.5], ["S", "2m", 0.2348, 0, 0.7186], ["S", "2n", 0.2515, 0.5, 0.2742]], "relaxed_in": "r²SCAN", "starting_structure": "a calculated one from the Alexandria database"}, "values": {"band_gap_eV": 1.29, "gap_type": "indirect", "least_direct_gap_eV": 1.33, "band_gap_with_spin_orbit_eV": null}, "ground_state": {"method": "r²SCAN", "program": "dft", "energy_above_hull_meV_per_atom": 28, "band_gap_eV": 0.44, "band_gap_with_spin_orbit_eV": 0.42, "magnetic_order": "antiferromagnetic"}, "notes_on_the_results": {"notes": ["HSE06 with spin–orbit coupling isn't set up here for magnets. The change that the coupling makes in r²SCAN would leave a gap of 1.28 eV, but what it does to this partly filled shell there needn't hold in HSE06.", "The remaining notes are on the crystal's structure and ground state.", "The ground state's moments on plutonium are the spins alone, without the orbital moments that spin–orbit coupling brings. The real moments on plutonium, and their order, may be quite different, or they may vanish.", "In its magnetic order, a distortion shifts atoms by up to 0.03 Å, which is averaged out in the structure that is given."]}, "run_times": {"this_property": ["HSE06 single point with band energies, 2 runs (16 atoms, 24 k-points, bands at 9 k-points, spin-polarised): 9.7 to 14 min each on 16 vCPUs (Intel Xeon).", "PBEsol+U single point, 2 runs (16 atoms, 8 k-points, spin-polarised): 26 to 42 s each on 4 vCPUs (Intel Xeon).", "PBEsol+U search for the lowest filling of the orbitals (16 atoms, 8 k-points, spin-polarised, light settings): 3.1 min on 4 vCPUs (Intel Xeon).", "Together these used 6.6 vCPU-hours."]}}